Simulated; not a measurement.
{"formula": "Mg2GaSbN4", "space_group": "Pmn2_1", "property": "point defect", "of": {"defect": "Li on Mg's site"}, "method": {"name": "DD-RSH-CAM supercell at one k-point, with the atoms held where r²SCAN left them after a search in PBEsol, and corrected for its size", "program": "VASP 6.6.1, with our DFT code for the band gap and the permittivities, and pydefect 0.10.1 for the correction", "known_error": "Four deep acceptors' levels were 0.4 to 1.2 eV deeper than measured."}, "notes": ["Charges from +3 to −1 were calculated, in a supercell of 64 atoms whose images lie 10.3 Å apart. There, at one mean-value k-point, away from Γ, VASP relaxed 16 defect structures with PBEsol, and then, with r²SCAN, the best at each charge that the defect held. A relaxation stops, often at its first step in the second functional, once it is predicted to gain under 4 meV more in the first or 8 meV in the second, and that gain is counted. One that runs out of steps may have up to 50 meV left. The size correction (after Kumagai and Oba) uses a static permittivity of 7.9 to 9.8 by axis.", "VASP then ran DD-RSH-CAM on four of the defect's structures and on the perfect cell, with the atoms held. Those are the states that were stable in r²SCAN or might become so, and the hybrid hasn't tested any other charge. The valence-band top is the perfect cell's highest level, moved by r²SCAN's step from its k-point to the true top, and the gap of 3.2 eV is DD-RSH-CAM's by our DFT code. These values leave out spin–orbit coupling, which hardly changes the ground state's gap. DD-RSH-CAM's share of exact exchange falls from 100% at short range to 19% at long range, which is the inverse of the crystal's electronic permittivity, and is half way between at 0.4 Å.", "This Li has no valence electron left to give once the defect's charge is −1, so at +1 the further holes are on the host's atoms. Only the nearest neighbours are listed, so longer bonds may be left out.", "The remaining notes are on the crystal's structure and ground state.", "The gap in r²SCAN is typically 20 to 30% too narrow, by our tests."], "caution": "Some of these results are doubtful; see the notes after them.", "structure": {"cell": {"a": 6.55, "b": 5.872, "c": 5.34}, "sites": [["Mg", "4b", 0.2497, 0.1658, 0], ["Ga", "2a", 0, 0.3377, 0.4949], ["Sb", "2a", 0, 0.6579, 0.9945], ["N", "2a", 0, 0.3436, 0.1298], ["N", "2a", 0, 0.6499, 0.6212], ["N", "4b", 0.2482, 0.1757, 0.6063]], "relaxed_in": "r²SCAN", "starting_structure": "a calculated one from the Alexandria database"}, "values": {"host_band_gap_eV": 3.22, "stable_charges": [1, 0, -1], "further_charges_may_be_stable": true, "transition_levels": [{"charges": "+1/0", "above_valence_band_eV": 0.36, "below_conduction_band_eV": 2.86}, {"charges": "0/-1", "above_valence_band_eV": 1.42, "below_conduction_band_eV": 1.8}]}, "ground_state": {"method": "r²SCAN", "program": "our DFT code", "energy_above_hull_meV_per_atom": 0, "magnetic_order": "none"}, "notes_on_the_results": {"notes": ["As the Fermi level rises through the gap, the defect's charge goes from +1 to 0, then −1. (+1/0) lies 0.36 eV above the valence-band top and 2.86 eV below the conduction-band bottom. (0/−1) lies 1.42 eV above the valence-band top and 1.80 eV below the conduction-band bottom.", "Counting from the valence-band top, the study from r²SCAN's energies, in HSE06's gap of 2.6 eV, has (0/−1) at 0.99 eV. That puts (0/−1) 1.65 eV below HSE06's conduction-band bottom. That study's energy at a charge of 0 isn't plain r²SCAN's, whose self-interaction tends to spread a carrier. The trapped hole's energy is taken from its orbital, as calculated in the same structure without that carrier.", "At a charge of −1, it has 4 N at 2.05 to 2.12 Å, where Mg had 4 N at 2.06 to 2.10 Å. At a charge of 0, with one unpaired electron and 66% of the atoms' spin on one N, it has 4 N at 2.02 to 2.29 Å, where Mg had 4 N at 2.06 to 2.10 Å. At a charge of +1, it has 4 N at 1.97 to 2.00 Å, where Mg had 4 N at 2.06 to 2.10 Å, and lies 0.4 Å off the site, and 2 N atoms have moved 0.9 Å off their sites, and two N have formed a bond of 1.53 Å.", "At a charge of 0, DD-RSH-CAM leaves a force of 0.8 eV/Å, net of any in the perfect cell, on an atom, so that state might gain up to some tenths of an eV by relaxing. With self-interaction taken out, the study in r²SCAN traps a hole 0.99 eV from the valence-band top, at a charge of 0. Methods can differ by half an eV or more on such a carrier, even on one structure.", "No starting structure put a second hole into the first one's distortion, so a state with two may lie lower than any here, which would deepen its level or add one.", "In the study in r²SCAN, the last hole at a charge of +1 is bound hardly more deeply, if at all, than one that traps itself in the perfect crystal, which gains perhaps 0.15 eV with its self-interaction avoided. So it may belong or pass to the host, and that charge may not be stable."]}, "run_times": {"this_property": ["Our DFT code, r²SCAN DFPT permittivity and Born charges with their ground state (16 atoms, 72 k-points, 336-point k-mesh for the density and further k-points of its own for the field's response): 70 s on 16 vCPUs (AMD EPYC).", "Our DFT code, RPA@r²SCAN dielectric matrix at one q-point with its ground state (16 atoms, 2 k-points, 857 empty bands, 150 eV screening cutoff): 16 s on 16 vCPUs (AMD EPYC).", "Our DFT code, DD-RSH-CAM single point (16 atoms, 54 k-points): 57 s on 16 vCPUs (AMD EPYC).", "Our DFT code, DD-RSH-CAM's screened stand-in single point with band energies (16 atoms, 54 k-points, bands at 2 k-points): 91 s on 16 vCPUs (AMD EPYC).", "Our DFT code, r²SCAN single point (16 atoms, 48 k-points): 5 s on 4 vCPUs (AMD EPYC 9R45).", "Our DFT code, HSE06 single point with band energies (16 atoms, 54 k-points, bands at 2 k-points): 60 s on 16 vCPUs (AMD EPYC).", "Our DFT code, r²SCAN single point with band energies (16 atoms, 108 k-points, bands at 4 k-points): 16 s on 4 vCPUs (AMD EPYC).", "Our DFT code, r²SCAN DFPT Γ-point phonons, permittivity and Born charges with their ground state (16 atoms, 72 k-points, 336-point k-mesh for the density and further k-points of its own for the field's response): 1.8 min on 16 vCPUs (AMD EPYC).", "pydefect, finite-size charge corrections, 25 runs: 2 s each on 4 vCPUs (Intel Xeon), summing to 50 s.", "Its runs, timed or not, include those on the perfect crystal, and the semilocal search for the defect's structures."]}}